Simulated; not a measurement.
{"formula": "Mg2AlSn", "space_group": "I4/mmm", "property": "Bader charges", "method": {"name": "r²SCAN, with Bader's analysis of the density", "program": "our DFT code", "known_error": "In our tests on over 100 crystals, our DFT code's and VASP's mean charges of an element differed by 0.01 e in the median, and by about 0.3 e at most, in perchlorates, where our DFT code's match a calculation with all the electrons."}, "notes": ["A Bader charge is not an oxidation state: in a salt it's usually smaller, and in an alloy it also counts how the atoms share the space.", "Our own script averages the atoms' charges, and gives any maximum of the density on a bond between two like atoms of a non-metal or metalloid to those atoms.", "Electrons between the atoms, as in an electride, count as an atom's unless the density has a maximum there.", "The values leave out spin–orbit coupling."], "values": {"mean_charges_e": {"Mg": 1.48, "Al": -1.03, "Sn": -1.94}, "mean_basin_volumes_Å3": {"Mg": 7.2, "Al": 29.7, "Sn": 39.5}}, "structure": {"cell": {"a": 4.398, "c": 8.66}, "sites": [["Mg", "4d", 0, 0.5, 0.25], ["Al", "2a", 0, 0, 0], ["Sn", "2b", 0, 0, 0.5]], "relaxed_in": "r²SCAN", "starting_structure": "a calculated one from the Alexandria database"}, "ground_state": {"method": "r²SCAN", "program": "our DFT code", "energy_above_hull_meV_per_atom": 170, "magnetic_order": "none"}, "run_times": {"this_property": ["Our DFT code, r²SCAN single point with Bader charges (4 atoms, 15×15×15 k-mesh): 18 s on 4 vCPUs (Intel Xeon)."]}}